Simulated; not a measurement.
{"formula": "CsK3H4", "space_group": "I4/mmm", "property": "orbital make-up of the electronic states", "method": {"name": "r²SCAN+rVV10, with Löwdin's projections of the states", "program": "our DFT code", "known_error": "In our tests on 61 crystals, our DFT code and VASP agreed within 0.05 eV on a centre and 1 point on a share nine times in ten, but another choice of orbitals often changes a share by 10 to 60% of itself, and typically moves a centre by 0.1 eV, or by 0.3 for an early metal's d and 0.7 for a metal's p."}, "notes": ["Our DFT code projects the states on free atoms' orbitals, made orthogonal by Löwdin's method, and our own script averages over energy, so counts and shares are approximate.", "A shell's centre is the mean energy of the middle 80% of its filled states, over all its element's atoms, and its marks are the means around their 10% and 90% points. Its count includes its share of the bonds, so a formally empty shell has one too.", "Energies are from the valence-band top, and states are counted down to −12 eV, or −17 for Cs 5p and K 3p. A shell may have gaps between its marks, so its centre is a mean and needn't be a level. Weight in a distant band can pull a mark far out, and the centre too.", "The shares of the highest filled and the lowest empty state are means over any states that are degenerate with them. Those within 0.3 eV can differ, since a flatter band nearby can outweigh that state.", "The empty d shell of Cs isn't projected on, so the other atoms' shares take in part of that weight.", "These states are calculated without spin–orbit coupling, which would split Cs 5p.", "The remaining notes are on the crystal's structure and ground state.", "The gap in r²SCAN+rVV10 is typically 20 to 30% too narrow, by our tests."], "caution": "Some of these results are doubtful; see the notes after them.", "values": {"filled_shells": {"Cs 5p": {"electrons_per_atom": 6.0, "centre_eV": -7.94, "lower_mark_eV": -8.0, "upper_mark_eV": -7.8}, "K 3p": {"electrons_per_atom": 6.0, "centre_eV": -13.48, "lower_mark_eV": -13.6, "upper_mark_eV": -13.2}, "H 1s": {"electrons_per_atom": 1.6, "centre_eV": -0.69, "lower_mark_eV": -1.3, "upper_mark_eV": -0.3}}, "shares_within_0.3_eV_of_the_valence_band_top_percent": {"H 1s": 87, "the rest": 13}, "shares_within_0.3_eV_of_the_conduction_band_bottom_percent": {"H 1s": 3, "the rest": 97}, "shares_of_the_highest_filled_state_percent": {"H 1s": 93, "the rest": 7}, "shares_of_the_lowest_empty_state_percent": {"the rest": 100}}, "structure": {"cell": {"a": 5.863, "c": 11.574}, "sites": [["Cs", "2a", 0, 0, 0], ["K", "2b", 0, 0, 0.5], ["K", "4d", 0, 0.5, 0.25], ["H", "4c", 0, 0.5, 0], ["H", "4e", 0, 0, 0.267]], "relaxed_in": "r²SCAN+rVV10", "starting_structure": "a calculated one from the Alexandria database"}, "ground_state": {"method": "r²SCAN+rVV10", "program": "our DFT code", "energy_above_hull_meV_per_atom": 31, "magnetic_order": "none"}, "notes_on_the_results": {"notes": ["The highest energy at which Cs 5p holds most of the states is −7.85 eV, and the next band begins 5.70 eV above that. The highest energy at which K 3p holds most of the states is −13.20 eV, and the next band begins 5.15 eV above that.", "The rest of the states lies in shells that aren't named, such as most elements' outer s, or in no orbital, as between the atoms. At the conduction-band bottom it is so large that the named shells are a poor description. Most metals' empty p shells aren't projected on, so their neighbours' counts and shares take in part of that weight."]}, "run_times": {"this_property": ["Our DFT code, r²SCAN+rVV10 single point with density of states (8 atoms, 5×5×5 k-mesh, 11×11×11 k-mesh for the density of states): 11 s on 16 vCPUs (Intel Xeon)."]}}